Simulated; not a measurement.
{"formula": "Ba3In2Sb4", "space_group": "C2/c", "property": "Mössbauer parameters", "of": {"nucleus": "121Sb"}, "method": {"name": "r²SCAN+rVV10", "program": "dft", "known_error": "In our tests its isomer shifts missed 16 measured ones by 0.5 mm/s on average, and its quadrupole couplings missed 83 measured ones of various elements, three of them Sb's, by 10% in the median."}, "notes": ["The parameters are for atoms at rest. Velocities are for the γ ray of 37.13 keV. The coupling is eQVzz, for the ground level's tabulated quadrupole moment Q of −543 mb (Stone, IAEA, INDC(NDS)-0833, 2021). A site's number counts its element's sites in the structure's order.", "The isomer shift is against InSb, from the density at the nucleus by a straight line that is fitted to the measured shifts of 16 sites. In our tests that line put InSb itself at +0.47 mm/s, and not at zero. How well it ranks similar crystals hasn't been tested.", "Spin–orbit coupling is left out, which can move the gradients at and beside In and Sb. In our tests it moved some heavy elements' by next to nothing, and Bi's in Bi₂Se₃ by over half.", "Where the asymmetry is near 1, the signs and Vzz's axis say little.", "The remaining notes are on the crystal's structure and ground state.", "Without spin–orbit coupling, a narrow gap in r²SCAN+rVV10 of a compound of Sb, Te, Hg or Tl can be too wide as well as too narrow.", "With spin–orbit coupling a gap in r²SCAN+rVV10 is usually too narrow, so it needn't be nearer the real one than the gap without."], "values": {"sites": {"Sb1": {"isomer_shift_mm_per_s": 0.53, "quadrupole_coupling_mm_per_s": 8.76, "Vzz_1e21_V_per_m2": -20.0, "asymmetry": 0.08, "Vzz_axis": "at 85° to its shortest bond (to In)"}, "Sb2": {"isomer_shift_mm_per_s": 0.53, "quadrupole_coupling_mm_per_s": 9.7, "Vzz_1e21_V_per_m2": -22.1, "asymmetry": 0.94, "Vzz_axis": "at 88° to its shortest bond (to In)"}}, "mean_isomer_shift_mm_per_s": 0.53}, "structure": {"cell": {"a": 15.212, "b": 11.864, "c": 7.591, "beta": 91.51}, "sites": [["Ba", "4e", 0, 0.0991, 0.25], ["Ba", "8f", 0.1233, 0.3745, 0.9688], ["In", "8f", 0.2041, 0.1225, 0.5821], ["Sb", "8f", 0.1126, 0.3277, 0.4734], ["Sb", "8f", 0.1547, 0.0901, 0.9358]], "relaxed_in": "r²SCAN+rVV10", "starting_structure": "a guess, made by putting other elements into another crystal's structure, and relaxing or resizing it with learned potentials"}, "ground_state": {"method": "r²SCAN+rVV10", "program": "dft", "energy_above_hull_meV_per_atom": 13, "magnetic_order": "none"}, "notes_on_the_results": {"notes": ["By Löwdin's projections, Sb1's valence shell holds 1.54 s and 3.83 p electrons, of which the p orbital along the axis of Vzz holds 1.45 electrons, and the two across it 1.19 each on average; Sb2's valence shell holds 1.50 s and 3.78 p electrons, of which the p orbital along the axis of Vzz holds 1.43 electrons, and the two across it 1.17 each on average. These counts move charge from anions to cations, so they compare only between sites with like neighbours, and to about 0.03 electron. In our tests such counts followed large changes of a gradient, but not always those of about 10%. In a few test crystals an s electron was worth about −19 mm/s of shift, and a p electron +1."]}, "run_times": {"this_property": ["r²SCAN+rVV10 single point with electric field gradients (18 atoms, 72 k-points): 21 s on 16 vCPUs (AMD EPYC).", "r²SCAN+rVV10 single point (18 atoms, 72 k-points): 31 s on 16 vCPUs (AMD EPYC).", "Together these used 14 vCPU-minutes."]}}